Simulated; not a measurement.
{"formula": "Ba9As4S15", "space_group": "R3m", "property": "spin–orbit splittings at the band edges", "method": {"name": "r²SCAN with spin–orbit coupling", "program": "dft", "known_error": "In our tests on 11 semiconductors with no atom heavier than tellurium, r²SCAN's split-off energies were typically 5% under the measured ones (in Carrier and Wei, arXiv:cond-mat/0403409), while its gaps are usually too narrow, and its spin splittings have had only one test against measurement (Sakano et al., arXiv:1205.3005)."}, "notes": ["The bands, and so the gap, were made self-consistent with spin–orbit coupling, with no atom moved.", "Coordinates of k are in the reciprocal axes of the conventional cell.", "The remaining notes are on the crystal's structure and ground state.", "The gap in r²SCAN+rVV10 is typically 20 to 30% too narrow, by our tests."], "structure": {"cell": {"a": 18.837, "c": 8.073}, "sites": [["Ba", "9b", 0.0854, 0.9146, 0], ["Ba", "18c", 0.1063, 0.4251, 0.1574], ["As", "3a", 0, 0, 0.5994], ["As", "9b", 0.1937, 0.8063, 0.7281], ["S", "9b", 0.1468, 0.8532, 0.2972], ["S", "9b", 0.2514, 0.7486, 0.8905], ["S", "9b", 0.2711, 0.7289, 0.3926], ["S", "18c", 0.02, 0.4188, 0.5018]], "relaxed_in": "r²SCAN+rVV10", "starting_structure": "a guess, made by putting other elements into another crystal's structure, and relaxing or resizing it with learned potentials"}, "values": {"r²SCAN_gap_without_the_coupling_eV": 2.19, "r²SCAN_gap_with_the_coupling_eV": 2.18, "valence_top_at": "near k = (0, 0.04, 0.21)", "conduction_bottom_at": "near k = (0.06, 0.94, 0.06)", "valence_spin_splitting_meV": 0, "conduction_spin_splitting_meV": 1}, "ground_state": {"method": "r²SCAN+rVV10", "program": "dft", "energy_above_hull_meV_per_atom": 7, "magnetic_order": "none"}, "notes_on_the_results": {"notes": ["Without the coupling, neither edge is a threefold level that lies clear of the other bands, so no split-off energy is given.", "Spins at the valence edge: the band's two branches lie within 1 meV of each other. The edge lies 0.163 Å⁻¹ from Γ, where time reversal makes them meet, and 32 meV higher than the band there. That is more than the splitting, so the edge has been moved by something else, and no linear coefficient describes it.", "Spins at the conduction edge: the band's two branches lie within 1 meV of each other. The edge lies 0.175 Å⁻¹ from the zone-boundary point k = (0.5, 0.5, 0), where time reversal makes them meet, and 11 meV lower than the band there. That is more than the splitting, so the edge has been moved by something else, and no linear coefficient describes it."]}, "run_times": {"this_property": ["r²SCAN single point (28 atoms, 3×3×3 k-mesh): 34 s on 4 vCPUs (AMD EPYC).", "r²SCAN single point (28 atoms, 54 k-points): 23 s on 16 vCPUs (AMD EPYC).", "r²SCAN single point with band energies, 4 runs (28 atoms, 3×3×3 k-mesh): from 25 s (bands at 20 k-points) to 44 s (bands at 38 k-points) on 16 vCPUs (AMD EPYC), summing to 2.2 min.", "r²SCAN+SOC single point with band energies (28 atoms, 3×3×3 k-mesh, with a search for the band edges over many further k-points): 2.6 min on 16 vCPUs (AMD EPYC).", "Together these used 84 vCPU-minutes."]}}